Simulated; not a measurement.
{"material": "amorphous Ta₂O₅", "defect": "Os in place of Ta", "method": "These results are calculated by density functional theory, in the hybrid HSE06 unless a key names another functional. The film is modelled by 6 periodic cells, with no surface, which were chosen from 8 for a low energy and a wide gap. First the learned potential PET-MAD-S 1.6 quenched them from the melt at about 70 K/ps, with springs to keep hot anions from pairing. r²SCAN then aged each by keeping whichever of over 100 local disturbances lowered it, and r²SCAN+rVV10 relaxed it to zero stress. Plain r²SCAN then relaxed its atoms once more. Each site is a random Ta atom of a cell. The film only relaxes about the defect, and isn't melted or annealed with it, so an impurity that was there during growth may be bonded otherwise. Our plane-wave PAW DFT code relaxed each charge at fixed volume and spin, first in r²SCAN (500 eV) from distorted starts and from the neighbouring charges' structures, and then in HSE06 (450 eV) from the best of those, at Γ. Spin–orbit coupling and zero-point motion are left out. Charged cells have Kumagai and Oba's correction, and vertical levels that of Gake et al., both in our own code, with the film's dielectric constants from perturbation theory in r²SCAN, at Γ in one to three of its cells.", "known_error": "In our tests, mostly on vacancies, H and main-group guests in oxides and nitrides, a site's thermodynamic level in HSE06 moved by 0.05 eV in VASP at the same structures (root mean square), by 0.2 in a cell four times as large, and by 0.2 with 60% more starts, which moved a mean of six sites by 0.1. Most hardly moved, and a few by 1 eV or more. Those starts moved HSE06's vertical levels by 0.4 eV, and formation energies in both HSE06 and r²SCAN by 0.2, apart from two sites in Si₃N₄. Where we compared them, HSE06's gaps of such cells lay from about 1.5 eV under measured ones (SiO₂ and AlN) to about 1 over (Nb₂O₅), so whether a level near an edge is in a real film's gap isn't settled.", "check_against_measurements": "In HSE06, eleven vertical levels in amorphous oxides were 0.9 eV from measured absorption, photoemission and detrapping energies (root mean square), which misses our bar of 0.6, though an absorption also has the attraction that these leave out. The error in a change was 1.2 eV, against 2.1 for predicting none. HSE06's thermodynamic levels in two silicate glasses failed against redox potentials in melts: under 80% of pairs were in order, and changes were worse than predicting none. A melt compensates each charge and these cells don't, and the errors follow the defect's charge, by about 1 eV for each unit.", "definitions": "A level is the Fermi level at which two relaxed charges are equal in energy, whatever barrier lies between them. A vertical level keeps the atoms of its first charge, and has no attraction between electron and hole. Each method's edges are its own highest filled and lowest empty levels of the same cell with nothing added. They can be tail states, and they and the film's own traps can lie on the miscoordinated atoms that a fast quench leaves. U is the level at which a charge gains an electron less that at which it loses one. It is given only at sites where every carrier is on or beside the defect, and the spin on the Os changes in both steps with no bond between anions made or broken, so its mean needn't be the difference of the mean levels. A carrier counts as spread if under about half of it lies in a sphere of 15 atoms' volume. So small a cell can't hold a shallow, hydrogen-like state. A state with no unpaired electron is spin-restricted. Each method has its own state of each charge, which is the lowest that it found, except that one with a spread carrier has to be 0.7 eV lower to count, and one with a carrier trapped elsewhere 0.5 eV. Charges that weren't tried can be lower, as the film itself can trap further carriers. A bond is any contact within 0.45 Å of the covalent radii's sum that no third atom bridges at over 80°. Formation energies have the Fermi level at the method's own valence edge, and exchange atoms with hcp Os and bcc Ta. They leave out what the glass itself gained, where undoing the defect shows a gain. If the Os held all the change, its formal valence would be the charge plus 5. An atom's spin or share is that in its Voronoi cell.", "charges_tried": ["+1", "0", "−1", "−2", "−3"], "site": "5 of 6", "place_angstrom": [5.53, 8.94, 0.55], "bonds_of_the_Ta_that_was_there_in_r2scan": "O at 1.92, O at 1.94, O at 1.96, O at 1.99, O at 2.05, O at 2.08 Å", "the_host_cells_atoms_by_number_of_bonds_in_r2scan": {"O": {"2": 46, "3": 28, "4": 1}, "Ta": {"5": 4, "6": 22, "7": 4}}, "structure_before_relaxing_made_from_the_r2scan_host": {"lattice_angstrom": [[11.188, -0.169, 0.145], [-0.169, 11.082, -0.002], [0.145, -0.003, 11.201]], "positions_angstrom": {"O1": [6.1, 0.51, 3.44], "O2": [3.11, 2.19, 7.35], "O3": [4.38, 4.87, 0.02], "O4": [6.13, 5.09, 5.58], "O5": [0.82, 10.47, 2.0], "O6": [4.6, 9.61, 4.82], "O7": [9.09, 10.78, 1.97], "O8": [0.57, 0.98, 8.39], "O9": [0.73, 4.13, 7.54], "O10": [9.71, 7.68, 3.4], "O11": [3.5, 2.63, 1.59], "O12": [9.59, 8.35, 9.29], "O13": [4.01, 9.97, 1.25], "O14": [8.76, 10.92, 9.41], "O15": [4.6, 9.09, 10.07], "O16": [3.33, 5.51, 2.93], "O17": [3.1, 0.1, 9.02], "O18": [5.71, 1.5, 1.23], "O19": [4.59, 2.23, 10.13], "O20": [6.05, 4.83, 8.09], "O21": [6.39, 0.8, 9.21], "O22": [9.71, 0.14, 6.88], "O23": [9.81, 6.3, 5.38], "O24": [10.11, 3.0, 6.06], "O25": [3.86, 6.84, 5.2], "O26": [0.37, 4.98, 4.87], "O27": [10.15, 3.55, 3.37], "O28": [6.95, 10.17, 12.5], "O29": [2.79, 3.98, 9.33], "O30": [-0.03, 6.55, 7.56], "O31": [8.14, 2.35, 8.05], "O32": [9.14, 8.61, 0.85], "O33": [0.93, 9.66, 8.52], "O34": [7.57, 3.11, 5.21], "O35": [7.09, 9.66, 7.77], "O36": [0.01, 6.6, 10.35], "O37": [0.49, 1.55, 3.14], "O38": [0.89, 6.17, 2.88], "O39": [8.79, 1.08, 3.94], "O40": [1.52, 7.44, 5.15], "O41": [5.89, 5.18, 2.36], "O42": [2.36, 9.25, 3.44], "O43": [8.45, 7.59, 7.0], "O44": [1.82, 1.86, 10.88], "O45": [2.09, 7.64, 9.39], "O46": [1.74, 10.23, 5.74], "O47": [2.69, 7.3, 1.06], "O48": [7.92, 6.28, 9.79], "O49": [4.79, 10.83, 7.16], "O50": [7.19, 0.45, 6.14], "O51": [6.9, 3.79, 10.48], "O52": [0.43, 8.21, 1.3], "O53": [1.65, 4.66, 0.56], "O54": [2.71, 4.32, 5.5], "O55": [5.72, 6.98, 11.16], "O56": [10.16, 5.57, 1.59], "O57": [7.99, 1.14, 0.3], "O58": [3.09, 0.8, 3.71], "O59": [7.5, 2.82, 2.52], "O60": [0.53, 1.07, 5.44], "O61": [8.24, 5.35, 3.58], "O62": [7.25, 9.03, 10.39], "O63": [5.06, 3.07, 3.88], "O64": [3.33, 8.65, 7.23], "O65": [7.87, 9.23, 5.02], "O66": [10.68, -0.37, -0.19], "O67": [5.18, 7.85, 2.11], "O68": [5.91, 7.12, 8.54], "O69": [3.61, 5.64, 7.52], "O70": [5.64, 2.48, 7.24], "O71": [10.62, 9.77, 4.23], "O72": [2.04, 9.85, 10.88], "O73": [10.64, 8.9, 6.71], "O74": [8.71, 4.79, 7.34], "O75": [5.92, 7.94, 6.22], "Ta76": [8.67, 10.23, 11.2], "Ta77": [4.54, 1.67, 2.87], "Ta78": [6.48, 2.0, 10.72], "Ta79": [6.83, 4.14, 3.71], "Ta80": [2.9, 3.38, -0.1], "Ta81": [3.0, 8.69, 5.35], "Ta82": [2.57, 3.99, 7.44], "Ta83": [1.21, 0.3, 10.06], "Ta84": [7.77, 7.99, 8.67], "Ta85": [10.18, 5.46, 3.55], "Ta86": [0.65, 6.26, 0.85], "Ta87": [8.11, 0.46, 7.83], "Ta88": [3.06, 9.19, 9.05], "Ta89": [11.35, 10.69, 7.07], "Ta90": [5.21, 6.3, 6.72], "Ta91": [6.24, 5.57, 9.9], "Ta92": [4.51, 6.12, 1.58], "Ta93": [7.18, 3.6, 6.96], "Ta94": [10.26, 9.18, 2.29], "Ta95": [4.57, 1.22, 8.19], "Ta96": [10.3, 2.02, 4.45], "Ta97": [7.61, 0.88, 2.38], "Ta98": [10.47, 4.8, 6.7], "Ta99": [0.14, 7.77, 8.89], "Ta100": [9.44, 8.26, 5.37], "Ta101": [1.36, 0.01, 3.9], "Ta102": [2.2, 5.79, 4.43], "Ta103": [6.16, 9.85, 5.91], "Ta104": [2.3, 9.15, 1.49], "Os105": [5.53, 8.94, 0.55]}}, "gap_in_hse06_ev": 4.89, "gap_in_r2scan_ev": 3.77, "levels": [{"charges": "+1/0", "above_valence_edge_in_hse06_ev": 2.21, "below_conduction_edge_in_hse06_ev": 2.68, "above_valence_edge_in_r2scan_ev": 1.67}, {"charges": "0/−1", "above_valence_edge_in_hse06_ev": 2.71, "below_conduction_edge_in_hse06_ev": 2.18, "above_valence_edge_in_r2scan_ev": 1.99}, {"charges": "−1/−2", "above_valence_edge_in_hse06_ev": 3.32, "below_conduction_edge_in_hse06_ev": 1.57, "above_valence_edge_in_r2scan_ev": 2.62}, {"charges": "−2/−3", "above_valence_edge_in_hse06_ev": 3.8, "below_conduction_edge_in_hse06_ev": 1.09, "above_valence_edge_in_r2scan_ev": 2.96}], "vertical_levels": [{"from_charge": "+1", "to_charge": "0", "above_valence_edge_in_hse06_ev": 3.04, "below_conduction_edge_in_hse06_ev": 1.85}, {"from_charge": "0", "to_charge": "+1", "above_valence_edge_in_hse06_ev": 1.38, "below_conduction_edge_in_hse06_ev": 3.5}, {"from_charge": "0", "to_charge": "−1", "above_valence_edge_in_hse06_ev": 3.89, "below_conduction_edge_in_hse06_ev": 0.99}, {"from_charge": "−1", "to_charge": "0", "above_valence_edge_in_hse06_ev": 1.59, "below_conduction_edge_in_hse06_ev": 3.3}, {"from_charge": "−1", "to_charge": "−2", "above_valence_edge_in_hse06_ev": 4.35, "below_conduction_edge_in_hse06_ev": 0.53}, {"from_charge": "−2", "to_charge": "−1", "above_valence_edge_in_hse06_ev": 2.5, "below_conduction_edge_in_hse06_ev": 2.39}, {"from_charge": "−2", "to_charge": "−3", "above_valence_edge_in_hse06_ev": 4.84, "below_conduction_edge_in_hse06_ev": 0.05}, {"from_charge": "−3", "to_charge": "−2", "above_valence_edge_in_hse06_ev": 2.79, "below_conduction_edge_in_hse06_ev": 2.1}], "u_by_charge_in_hse06_ev": {"0": 0.5, "−1": 0.61, "−2": 0.48}, "states_in_hse06": [{"charge": "+1", "unpaired_electrons": 2, "carriers": "on or beside the defect", "lowest_of_the_charges_tried_at_fermi_levels": "below 2.21 eV", "formation_energy_in_r2scan_ev": 6.97, "correction_included_in_hse06_ev": 0.07, "bonds_of_the_added_Os": "O at 1.83, O at 1.83, O at 1.88, O at 1.93, O at 1.94, O at 2.04 Å", "atoms_with_most_spin": [{"atom": "Os105", "spin": 1.25}, {"atom": "O67", "spin": 0.15, "from_the_added_atom_angstrom": 1.8, "bonds": "Os at 1.83, Ta at 2.04 Å"}, {"atom": "O13", "spin": 0.12, "from_the_added_atom_angstrom": 1.9, "bonds": "Ta at 1.88, Os at 1.94 Å"}, {"atom": "O28", "spin": 0.12, "from_the_added_atom_angstrom": 1.8, "bonds": "Os at 1.83, Ta at 2.17, Ta at 2.40 Å"}], "other_minima": [{"uncorrected_energy_over_this_in_hse06_ev": 0.06, "unpaired_electrons": 0}, {"uncorrected_energy_over_this_in_hse06_ev": 0.24, "unpaired_electrons": 2}], "unpaired_electrons_tried_in_either_method": [0, 2], "starts": {"HSE06": 3, "r²SCAN": 12}, "largest_force_ev_per_angstrom": 0.028, "relaxed_positions_of_atoms_that_moved_over_0.15_angstrom": {"O7": [8.95, 10.72, 2.0], "O13": [4.03, 9.7, 1.26], "O15": [4.69, 9.23, 10.04], "O28": [6.78, 10.19, 12.32], "O55": [5.34, 6.99, 10.96], "O62": [7.26, 8.88, 10.43], "O67": [5.48, 7.84, 1.88], "Os105": [5.56, 8.9, 0.38]}}, {"charge": "0", "unpaired_electrons": 1, "carriers": "on or beside the defect", "lowest_of_the_charges_tried_at_fermi_levels": "above 2.21 eV and below 2.71 eV", "formation_energy_in_r2scan_ev": 8.63, "bonds_of_the_added_Os": "O at 1.89, O at 1.89, O at 1.94, O at 1.96, O at 1.99, O at 2.01 Å", "atoms_with_most_spin": [{"atom": "Os105", "spin": 0.65}], "other_minima": [{"uncorrected_energy_over_this_in_hse06_ev": 0.08, "unpaired_electrons": 3}, {"uncorrected_energy_over_this_in_hse06_ev": 0.17, "unpaired_electrons": 3}], "unpaired_electrons_tried_in_either_method": [1, 3], "starts": {"HSE06": 3, "r²SCAN": 14}, "largest_force_ev_per_angstrom": 0.04, "relaxed_positions_of_atoms_that_moved_over_0.15_angstrom": {"O13": [4.03, 9.8, 1.27], "O55": [5.51, 6.98, 11.04], "O67": [5.31, 7.85, 1.96], "Os105": [5.58, 8.9, 0.41]}}, {"charge": "−1", "unpaired_electrons": 2, "carriers": "on or beside the defect", "lowest_of_the_charges_tried_at_fermi_levels": "above 2.71 eV and below 3.32 eV", "formation_energy_in_r2scan_ev": 10.62, "correction_included_in_hse06_ev": 0.06, "bonds_of_the_added_Os": "O at 1.89, O at 1.95, O at 1.96, O at 1.98, O at 2.05 Å", "atoms_with_most_spin": [{"atom": "Os105", "spin": 1.43}, {"atom": "O28", "spin": 0.19, "from_the_added_atom_angstrom": 1.9, "bonds": "Os at 1.89, Ta at 2.13, Ta at 2.17 Å"}, {"atom": "O15", "spin": 0.14, "from_the_added_atom_angstrom": 1.9, "bonds": "Ta at 1.85, Os at 1.95 Å"}], "other_minima": [{"uncorrected_energy_over_this_in_hse06_ev": 0.35, "unpaired_electrons": 0}], "unpaired_electrons_tried_in_either_method": [0, 2, 4], "starts": {"HSE06": 2, "r²SCAN": 17}, "largest_force_ev_per_angstrom": 0.041, "relaxed_positions_of_atoms_that_moved_over_0.15_angstrom": {"O3": [4.02, 4.61, 0.51], "O11": [3.27, 2.28, 1.54], "O12": [9.62, 8.54, 9.32], "O13": [3.91, 10.4, 1.34], "O15": [4.49, 8.82, 10.18], "O16": [3.34, 5.66, 3.03], "O28": [7.02, 10.21, 12.63], "O30": [-0.22, 6.51, 7.65], "O34": [7.41, 3.08, 5.13], "O41": [5.85, 5.5, 2.55], "O44": [1.71, 1.74, 10.83], "O45": [2.02, 7.48, 9.23], "O47": [2.54, 7.06, 0.93], "O48": [8.25, 6.4, 9.7], "O53": [1.33, 4.48, 0.58], "O55": [5.82, 6.44, 11.2], "O56": [10.07, 5.67, 1.65], "O58": [3.14, 0.72, 3.85], "O63": [5.0, 3.05, 3.6], "O67": [4.5, 8.18, 1.64], "O68": [6.09, 7.13, 8.58], "O72": [2.04, 9.67, 10.88], "Ta77": [4.47, 1.51, 2.76], "Ta80": [2.71, 3.31, -0.02], "Ta84": [7.84, 8.12, 8.65], "Ta88": [3.02, 9.04, 9.07], "Ta91": [6.64, 5.59, 9.81], "Ta104": [2.52, 9.02, 1.49], "Os105": [5.47, 9.4, 0.45]}}, {"charge": "−2", "unpaired_electrons": 1, "carriers": "on or beside the defect", "lowest_of_the_charges_tried_at_fermi_levels": "above 3.32 eV and below 3.80 eV", "formation_energy_in_r2scan_ev": 13.25, "correction_included_in_hse06_ev": 0.18, "bonds_of_the_added_Os": "O at 1.90, O at 1.99, O at 2.03, O at 2.04, O at 2.06 Å", "atoms_with_most_spin": [{"atom": "Os105", "spin": 0.77}], "unpaired_electrons_tried_in_either_method": [1, 3, 5], "starts": {"HSE06": 1, "r²SCAN": 12}, "largest_force_ev_per_angstrom": 0.016, "relaxed_positions_of_atoms_that_moved_over_0.15_angstrom": {"O3": [4.13, 4.8, 0.31], "O11": [3.34, 2.43, 1.55], "O13": [3.56, 10.71, 1.71], "O15": [4.58, 8.82, 10.19], "O17": [3.21, -0.01, 9.07], "O30": [-0.15, 6.47, 7.63], "O34": [7.39, 3.1, 5.12], "O36": [0.01, 6.73, 10.45], "O41": [5.83, 5.46, 2.5], "O45": [2.09, 7.49, 9.27], "O47": [2.54, 7.08, 0.92], "O48": [8.12, 6.31, 9.72], "O52": [0.55, 8.23, 1.47], "O53": [1.42, 4.53, 0.6], "O55": [5.79, 6.8, 11.23], "O56": [10.09, 5.7, 1.63], "O58": [3.06, 0.86, 3.98], "O61": [8.19, 5.22, 3.65], "O62": [7.39, 9.08, 10.29], "O63": [5.05, 2.92, 3.55], "O67": [4.38, 8.23, 1.87], "O72": [2.11, 9.71, 10.93], "Ta77": [4.36, 1.32, 2.69], "Ta79": [6.63, 4.03, 3.58], "Ta85": [10.04, 5.45, 3.51], "Ta88": [3.1, 9.06, 9.17], "Ta91": [6.49, 5.62, 9.88], "Ta92": [4.36, 6.21, 1.59], "Ta104": [2.53, 9.14, 1.59], "Os105": [5.78, 8.8, 0.46]}}, {"charge": "−3", "unpaired_electrons": 0, "carriers": "on or beside the defect", "lowest_of_the_charges_tried_at_fermi_levels": "above 3.80 eV", "formation_energy_in_r2scan_ev": 16.21, "correction_included_in_hse06_ev": 0.39, "bonds_of_the_added_Os": "O at 1.99, O at 2.01, O at 2.02, O at 2.06, O at 2.14 Å", "other_minima": [{"uncorrected_energy_over_this_in_hse06_ev": 0.29, "unpaired_electrons": 2}], "unpaired_electrons_tried_in_either_method": [0, 2, 4], "starts": {"HSE06": 2, "r²SCAN": 14}, "largest_force_ev_per_angstrom": 0.03, "relaxed_positions_of_atoms_that_moved_over_0.15_angstrom": {"O3": [4.03, 4.8, 0.43], "O11": [3.28, 2.45, 1.59], "O12": [9.65, 8.48, 9.22], "O13": [3.49, 10.8, 1.75], "O15": [4.53, 8.71, 10.25], "O16": [3.39, 5.78, 3.04], "O17": [3.24, -0.01, 9.09], "O22": [9.71, 0.02, 7.0], "O30": [-0.19, 6.45, 7.66], "O32": [9.31, 8.63, 0.81], "O34": [7.4, 3.08, 5.07], "O36": [0.02, 6.81, 10.48], "O41": [5.88, 5.52, 2.47], "O42": [2.28, 9.29, 3.6], "O45": [2.07, 7.48, 9.2], "O47": [2.59, 7.13, 0.86], "O48": [8.23, 6.29, 9.64], "O52": [0.6, 8.26, 1.55], "O53": [1.36, 4.55, 0.55], "O55": [5.81, 6.65, 11.1], "O56": [10.12, 5.75, 1.63], "O58": [3.05, 0.92, 4.05], "O59": [7.44, 2.84, 2.37], "O63": [5.04, 2.98, 3.55], "O67": [4.3, 8.34, 2.07], "O68": [6.1, 7.1, 8.53], "O72": [2.1, 9.72, 10.95], "O74": [8.65, 4.78, 7.15], "Ta77": [4.32, 1.38, 2.72], "Ta79": [6.63, 4.07, 3.54], "Ta80": [2.8, 3.45, -0.01], "Ta88": [3.09, 9.04, 9.21], "Ta91": [6.61, 5.55, 9.79], "Ta92": [4.49, 6.41, 1.53], "Ta104": [2.54, 9.2, 1.63], "Os105": [5.75, 8.61, 0.52]}}]}